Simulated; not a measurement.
{"formula": "Ba4Zn3", "space_group": "R-3m", "property": "orbital make-up of the electronic states", "method": {"name": "r²SCAN, with Löwdin's projections of the states", "program": "our DFT code", "known_error": "In our tests on 61 crystals, our DFT code and VASP agreed within 0.05 eV on a centre and 1 point on a share nine times in ten, but another choice of orbitals often changes a share by 10 to 60% of itself, and typically moves a centre by 0.1 eV, or by 0.3 for an early metal's d and 0.7 for a metal's p."}, "notes": ["Our DFT code projects the states on free atoms' orbitals, made orthogonal by Löwdin's method, and our own script averages over energy, so counts and shares are approximate.", "A shell's centre is the mean energy of the middle 80% of its filled states, over all its element's atoms, and its marks are the means around their 10% and 90% points. Its count includes its share of the bonds, so a formally empty shell has one too.", "In our tests against measurement (in arXiv:1505.05245 and arXiv:2007.11150), r²SCAN put the d states of Zn and Cd 1.6 to 3.2 eV too high.", "Energies are from the Fermi level, and states are counted down to −17 eV. A shell may have gaps between its marks, so its centre is a mean and needn't be a level. Weight in a distant band can pull a mark far out, and the centre too.", "Densities of states are of both spins, and are converged to about 5%, except beside narrow peaks and in dips. Those at the Fermi level are averaged over about 0.1 eV, so beside a steep edge they take in its tail.", "The rest of the states lies in shells that aren't named, such as most elements' outer s, or in no orbital, as between the atoms. Most metals' empty p shells aren't projected on, so their neighbours' counts and shares take in part of that weight.", "The empty d shell of Ba is projected on for the shares, and not for the counts.", "The d shell of Ba is wide enough to take in part of the neighbours' states, so its weight at the Fermi level can be too high.", "These states are calculated without spin–orbit coupling, which would split Ba 5p."], "caution": "The crystal's structure or ground state is in some doubt; see the notes after the results.", "structure": {"cell": {"a": 5.782, "c": 28.247}, "sites": [["Ba", "6c", 0, 0, 0.1228], ["Ba", "6c", 0, 0, 0.3729], ["Zn", "3a", 0, 0, 0], ["Zn", "6c", 0, 0, 0.2506]], "relaxed_in": "r²SCAN", "starting_structure": "a calculated one from the Alexandria database"}, "values": {"filled_shells": {"Ba 5p": {"electrons_per_atom": 6.0, "centre_eV": -14.35, "lower_mark_eV": -14.7, "upper_mark_eV": -14.0}, "Zn 3d": {"electrons_per_atom": 10.0, "centre_eV": -7.22, "lower_mark_eV": -7.3, "upper_mark_eV": -7.1}}, "states_at_the_fermi_level_per_eV_per_atom": 0.98, "mean_states_per_eV_per_atom_in_ranges_from_the_fermi_level": {"−1.5 to 0 eV": 0.75, "−0.3 to 0 eV": 0.97, "0 to 0.3 eV": 1.0, "0 to 1.5 eV": 0.94}, "shares_at_the_fermi_level_percent": {"Ba 5d": 68, "the rest": 32}, "states_at_the_fermi_level_per_eV_per_atom_of_its_element": {"Ba 5d": 1.16, "Zn 3d": 0.006}}, "ground_state": {"method": "r²SCAN", "program": "our DFT code", "energy_above_hull_meV_per_atom": 57, "magnetic_order": "ferromagnetic", "kind_of_order_is_decided_in_this_method": false}, "notes_on_the_results": {"notes": ["Within 1.5 eV of the Fermi level the density of states, per eV and atom and averaged over about 0.1 eV, is highest (1.16) at +1.10 eV. Within 1.5 eV of the Fermi level it is lowest (0.16) at the lower end of that range.", "The remaining notes are on the crystal's structure and ground state.", "The magnetic order is undecided, since the lowest states are too close to rank with confidence. DFT often gives a metal weak moments that the real one lacks, so this one's may not be real."]}, "run_times": {"this_property": ["Our DFT code, r²SCAN single point with density of states, 4 runs (7 atoms, 13×13×13 k-mesh for the density of states, spin-polarised): from 57 s (7×7×7 k-mesh) to 2.0 min (11×11×11 k-mesh) on 16 vCPUs (AMD EPYC), summing to 5.7 min.", "Of these, the runs added for the analysis of the shells (methods run: r²SCAN) used 47 vCPU-minutes.", "Of these, the runs added for the analysis of the Fermi level (methods run: r²SCAN) used 44 vCPU-minutes.", "A calculation may also rest on runs that weren't added for it."]}}